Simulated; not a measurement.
{"film": "amorphous TiSi₂O₆", "guest": "Os", "method": "Plane-wave PAW DFT in our DFT code, at Γ, in fixed periodic cells with one added atom of the guest. Many starts were proposed by a learned potential, and r²SCAN found every structure here, with a cutoff of 330 eV, coarse grids and a held total spin. Energies are single points at those structures, with a free spin and the program's search for lower electronic states, in r²SCAN, r²SCAN+rVV10 and PBEsol at 570 eV, and in HSE06 and DD-PBE0 at 510 eV. (The cutoffs are smooth, and the program's warnings quote their upper ends, 10% higher.) Another method may prefer another site, spin or path than r²SCAN's. DD-PBE0 is PBE0 with 1/ε∞ of exact exchange, here 0.37. A full shell with a wide gap was tested for a magnetic state only in r²SCAN. There is no spin–orbit coupling, and no thermal or zero-point term. A cell's highest filled and lowest empty Kohn–Sham levels are given where they lie at the guest, shifted for its images, which can put them outside the gap.", "cells": "The film is modelled by 5 periodic cells, with no surface, which were chosen from 8 for a low energy and a wide gap. They were quenched from the melt, with springs to keep hot anions from pairing: 3 by the learned potential NEP89, under 1 GPa, at a median of about 10 K/ps and 2 by the learned potential PET-MAD-S 1.6 at a median of about 300 K/ps. The learned potential PET-MAD-S 1.6 then annealed each briefly and kept whichever of 210 or more local disturbances lowered it, and r²SCAN+rVV10 relaxed it to zero stress. This record uses 2 of them.", "check_against_measurements": "We found no measured energy of solution or charge level to check these against. Ten ions' bonds in silica, two silicate glasses and As₂Se₃ were a mean of 3.7% from those in X-ray absorption, and mostly too long, which missed our mark of 3%. The measured ions have compensating charges nearby, which these lack, and six are in a glass of another composition.", "known_errors": "Cells scatter by a median 0.14 eV, and in 10 trials another seed's first search moved the stablest energy by a mean of 0.15 eV (each about 6% of a typical one), and at worst by 0.65 eV. In cells four times as large, 9 energies at charge +1 moved by a mean of 0.02 eV (about 1%), 16 at +2 by 0.10 eV (2%), and 10 at higher charges by 0.25 eV (5%), and at worst by 0.53 eV. About a tenth of charged sites have a potential that is centred away from the guest, and can be further off. VASP's r²SCAN, at the same structures, differed from 21 energies of solution by a mean of 0.04 eV (1.5%). A search twice as hard found a site over 0.1 eV lower for 16 of 81 charges, and ended that much higher for 3. Real films have rarer and deeper sites, and other defects, than a few small cells do, and their density may differ.", "film_alone": {"atoms_in_a_cell": {"O": 72, "Si": 24, "Ti": 12}, "density_g_per_cm3": 2.47, "r²SCAN_permittivity_at_Γ_as_a_median_of_three_cells": {"static": 5.7, "optical": 2.7}, "gap_at_Γ_eV": {"r²SCAN": 3.78, "r²SCAN+rVV10": 3.78, "PBEsol": 3.38, "HSE06": 5.08, "DD-PBE0": 7.1}}, "definitions": "An energy of solution is that of moving one atom from its own crystal (hcp Os, relaxed in each semilocal method on a dense mesh), or from the vacuum, to the lowest site found in a cell. Any electrons go to or from the middle of that method's gap. A real contact sets another Fermi level, and each eV higher adds the charge × 1 eV, so a negative energy needn't mean that the metal dissolves. A charge is the whole cell's, and needn't be the guest's oxidation state. Its images are corrected by Kumagai and Oba's scheme. Charges from −1 to +3 were tried. A learned potential relaxed over 100 starts in a cell, in its voids and its bonds, and at each charge r²SCAN relaxed the lowest few and some others. In cell 1 r²SCAN also started from low sites found there for W, Ir, In and Ru. In cell 2 r²SCAN also started from low sites found there for Sb, Pd and Sc. The guest replaces no atom, so a slow reaction with the film could end lower. A charge has values only if r²SCAN leaves no loose electron, hole or spin in the film in at least half of the cells, though the film's own bonds may take up or give a pair of electrons. A level under 0 or over the gap lies in a band. Two of the film's atoms count as bonded up to 0.33 Å over their covalent radii's sum, unless both are Si, Ge, B or P and they share two or more N, O or C neighbours. A bond is listed as broken or made only if their distance also changes by over 0.5 Å, and a metal's contacts with metals, Si or Ge aren't listed.", "stablest_charge_at_mid-gap": {"r²SCAN": "+2", "r²SCAN+rVV10": "+2", "PBEsol": "+2", "HSE06": "+2", "DD-PBE0": "+2"}, "its_mean_energy_of_solution_eV": {"from_its_crystal": {"r²SCAN": 3.11, "r²SCAN+rVV10": 3.14, "PBEsol": 3.53}, "from_the_free_atom": {"r²SCAN": -4.98, "r²SCAN+rVV10": -5.42, "PBEsol": -5.94, "HSE06": -4.52, "DD-PBE0": -4.55}}, "references'_moments_μB": {"the_free_atom": 4.0}, "mean_charge_levels_over_the_valence_edge_eV": {"r²SCAN": {"+3/+2": 1.37, "+2/+1": 2.47, "+1/0": 2.63, "0/−1": 3.27}, "r²SCAN+rVV10": {"+3/+2": 1.37, "+2/+1": 2.46, "+1/0": 2.63, "0/−1": 3.26}, "PBEsol": {"+3/+2": 1.21, "+2/+1": 2.11, "+1/0": 2.38, "0/−1": 3.01}, "HSE06": {"+3/+2": 2.16, "+2/+1": 3.14, "+1/0": 3.63, "0/−1": 4.08}, "DD-PBE0": {"+3/+2": 3.27, "+2/+1": 4.23, "+1/0": 4.99, "0/−1": 5.18}}, "methods_agree_on": {"the_stablest_charge": true, "the_sign_from_its_crystal": true, "the_sign_from_the_free_atom": true}, "by_charge": {"−1": {"mean_from_its_crystal_eV": {"r²SCAN": 5.8, "r²SCAN+rVV10": 5.82, "PBEsol": 5.97}, "mean_from_the_free_atom_eV": {"r²SCAN": -2.29, "r²SCAN+rVV10": -2.74, "PBEsol": -3.5, "HSE06": -1.3, "DD-PBE0": -0.81}, "r²SCAN_lowest_sites": {"cell 1": {"from_its_crystal_eV": 5.31, "charge_correction_in_that_eV": 0.26, "film's_bonds_changed": {"made": {"Ti–O": 1}}, "neighbours_Å": "O 1.93, O 1.98, O 2.16, Ti 2.47, Ti 2.50", "guest's_Bader_charge_e": 0.19, "cell's_moment_μB": 1.0, "guest's_Hirshfeld_moment_μB": 0.76, "highest_filled_level": {"over_the_film's_valence_edge_eV": 2.72, "share_on_the_guest": 0.43}, "lowest_empty_level": {"over_the_film's_valence_edge_eV": 4.13, "share_on_the_guest": 0.46}, "atoms_within_3.6_Å_of_the_guest_xyz": "O 1.59 -0.19 1.07; O -1.50 0.52 -1.17; O 1.01 -1.47 -1.22; Ti -2.22 0.93 0.56; Ti -0.08 1.98 -1.52; Ti 0.72 1.12 2.13; Ti 2.70 -0.75 -0.58; O -1.34 1.59 2.24; Ti -0.06 -2.32 -2.41; O 0.99 1.42 -2.91; O -3.25 -0.53 0.92; O 3.16 0.99 -0.88; O 0.78 3.31 -0.61; O -1.57 -2.81 -1.53"}, "cell 2": {"from_its_crystal_eV": 6.29, "charge_correction_in_that_eV": 0.26, "film's_bonds_changed": {"broken": {"Si–O": 1}, "made": {"Ti–O": 2}}, "neighbours_Å": "O 1.90, O 2.00, Si 2.26", "guest's_Bader_charge_e": -0.23, "cell's_moment_μB": 1.0, "guest's_Hirshfeld_moment_μB": 0.87, "highest_filled_level": {"over_the_film's_valence_edge_eV": 3.93, "share_on_the_guest": 0.83}, "atoms_within_3.6_Å_of_the_guest_xyz": "O 0.32 0.19 -1.87; O -0.63 0.46 1.84; Si 0.91 -2.06 -0.18; Ti 0.41 -1.20 2.27; O 0.72 -2.83 1.25; Si -2.16 0.89 2.27; O 0.32 -2.93 -1.42; O -3.13 0.37 1.09; O 2.53 -2.16 -0.41; Si 1.28 -0.04 -3.13; O 2.10 -0.44 2.61"}}}, "0": {"mean_from_its_crystal_eV": {"r²SCAN": 4.42, "r²SCAN+rVV10": 4.45, "PBEsol": 4.64}, "mean_from_the_free_atom_eV": {"r²SCAN": -3.67, "r²SCAN+rVV10": -4.11, "PBEsol": -4.82, "HSE06": -2.84, "DD-PBE0": -2.44}, "r²SCAN_lowest_sites": {"cell 1": {"from_its_crystal_eV": 4.29, "film's_bonds_changed": {"broken": {"Ti–O": 1}, "made": {"Ti–O": 1}}, "neighbours_Å": "O 1.81, O 2.03, O 2.03", "guest's_Bader_charge_e": 0.36, "cell's_moment_μB": 0, "highest_filled_level": {"over_the_film's_valence_edge_eV": 2.06, "share_on_the_guest": 0.47}, "atoms_within_3.6_Å_of_the_guest_xyz": "O 0.12 -0.36 1.77; O 0.76 -0.86 -1.67; O -1.34 0.73 -1.33; Ti -2.28 1.17 0.28; Ti 0.49 1.48 2.06; Ti 2.49 -0.25 -1.07; Ti -0.14 2.21 -1.77; O -1.56 1.93 1.95; Ti -0.35 -1.86 -2.77; O -3.37 -0.22 0.58; O 3.32 -0.93 0.39; O -0.52 -3.44 0.13; O -1.81 -2.37 -1.84; O 2.98 1.47 -1.25"}, "cell 2": {"from_its_crystal_eV": 4.55, "film's_bonds_changed": {"broken": {"Si–O": 1}, "made": {"Ti–O": 2}}, "neighbours_Å": "O 1.89, O 2.00, Si 2.30", "guest's_Bader_charge_e": 0.21, "cell's_moment_μB": 2.0, "guest's_Hirshfeld_moment_μB": 1.81, "highest_filled_level": {"over_the_film's_valence_edge_eV": 1.87, "share_on_the_guest": 0.48}, "lowest_empty_level": {"over_the_film's_valence_edge_eV": 3.41, "share_on_the_guest": 0.83}, "atoms_within_3.6_Å_of_the_guest_xyz": "O 0.34 0.23 -1.85; O -0.56 0.36 1.88; Si 0.88 -2.11 -0.22; Ti 0.42 -1.34 2.36; O -2.95 0.22 1.01; O 0.65 -2.87 1.20; Si -2.12 0.80 2.26; O 0.25 -2.92 -1.46; O 2.49 -2.14 -0.43; O 2.04 -0.48 2.58; Si 1.27 -0.03 -3.15"}}}, "+1": {"mean_from_its_crystal_eV": {"r²SCAN": 3.68, "r²SCAN+rVV10": 3.71, "PBEsol": 3.95}, "mean_from_the_free_atom_eV": {"r²SCAN": -4.41, "r²SCAN+rVV10": -4.85, "PBEsol": -5.51, "HSE06": -3.92, "DD-PBE0": -3.87}, "r²SCAN_lowest_sites": {"cell 1": {"from_its_crystal_eV": 3.29, "charge_correction_in_that_eV": 0.27, "film's_bonds_changed": {"broken": {"Si–O": 1, "Ti–O": 2}, "made": {"Ti–O": 3}}, "neighbours_Å": "O 1.96, O 1.98, O 2.04, O 2.06, O 2.09, O 2.16, Ti 2.53, Ti 2.60", "guest's_Bader_charge_e": 1.56, "cell's_moment_μB": 1.0, "atoms_within_3.6_Å_of_the_guest_xyz": "O -1.94 -0.32 0.07; O 0.08 -0.72 1.84; O 0.10 -1.97 -0.52; O -0.12 0.53 -1.98; O -0.19 1.92 0.79; O 2.16 0.12 0.10; Ti 1.80 -1.75 0.32; Ti -0.18 2.33 -1.13; Ti -0.29 0.14 3.33; Si 0.64 2.70 1.96; Ti -3.18 0.07 1.18; O -1.97 2.49 -1.23; Ti -1.11 -2.93 -1.55; Si 3.34 0.78 -0.85"}, "cell 2": {"from_its_crystal_eV": 4.07, "charge_correction_in_that_eV": 0.26, "film's_bonds_changed": {"broken": {"Ti–O": 2}, "made": {"Ti–O": 2}}, "neighbours_Å": "O 1.98, O 2.01, O 2.03, O 2.04, Ti 2.38", "guest's_Bader_charge_e": 1.08, "cell's_moment_μB": 1.0, "guest's_Hirshfeld_moment_μB": 0.94, "highest_filled_level": {"over_the_film's_valence_edge_eV": 1.69, "share_on_the_guest": 0.49}, "lowest_empty_level": {"over_the_film's_valence_edge_eV": 3.06, "share_on_the_guest": 0.39}, "atoms_within_3.6_Å_of_the_guest_xyz": "O 0.25 0.72 1.82; O -0.42 -0.38 -1.93; O -0.88 -1.73 0.58; O 1.57 0.96 -0.87; Ti 1.41 -0.94 -1.68; Ti -0.81 -0.73 2.38; Si 0.11 -2.98 0.11; O 1.08 -2.64 -1.17; Si 2.94 1.66 -0.29; O -0.32 2.30 -2.63; Ti -0.25 0.74 -3.43"}}}, "+2": {"mean_from_its_crystal_eV": {"r²SCAN": 3.11, "r²SCAN+rVV10": 3.14, "PBEsol": 3.53}, "mean_from_the_free_atom_eV": {"r²SCAN": -4.98, "r²SCAN+rVV10": -5.42, "PBEsol": -5.94, "HSE06": -4.52, "DD-PBE0": -4.55}, "r²SCAN_lowest_sites": {"cell 1": {"from_its_crystal_eV": 2.61, "charge_correction_in_that_eV": 0.89, "film's_bonds_changed": {"broken": {"Si–O": 1, "Ti–O": 3}, "made": {"Ti–O": 3}}, "neighbours_Å": "O 1.96, O 1.98, O 2.03, O 2.06, O 2.10, O 2.16", "guest's_Bader_charge_e": 1.57, "cell's_moment_μB": 0, "highest_filled_level": {"over_the_film's_valence_edge_eV": 1.11, "share_on_the_guest": 0.58}, "atoms_within_3.6_Å_of_the_guest_xyz": "O -1.94 -0.29 0.07; O 0.03 -0.70 1.85; O 0.09 -1.96 -0.53; O -0.08 0.54 -1.98; O -0.18 1.94 0.77; O 2.16 0.11 0.07; Ti 1.81 -1.77 0.24; Ti -0.19 2.33 -1.14; Ti -0.26 0.20 3.30; Ti -3.17 0.11 1.19; Si 0.65 2.75 1.91; O -1.97 2.49 -1.25; Ti -1.11 -2.92 -1.59; Si 3.34 0.77 -0.88"}, "cell 2": {"from_its_crystal_eV": 3.6, "charge_correction_in_that_eV": 0.76, "film's_bonds_changed": {"broken": {"Ti–O": 1}, "made": {"Ti–O": 2}}, "neighbours_Å": "O 1.91, O 2.02, O 2.03, O 2.10", "guest's_Bader_charge_e": 1.36, "cell's_moment_μB": 2.0, "guest's_Hirshfeld_moment_μB": 1.66, "highest_filled_level": {"over_the_film's_valence_edge_eV": 1.41, "share_on_the_guest": 0.75}, "atoms_within_3.6_Å_of_the_guest_xyz": "O 0.13 0.98 -1.63; O -0.31 -0.99 1.73; O 0.31 1.64 1.16; O -0.01 -1.86 -0.99; Ti 1.17 0.27 2.31; O -2.29 -1.44 0.08; Si -1.87 -1.56 1.65; O 2.21 -0.78 -1.96; Si 1.36 -2.13 -1.87; Si -0.06 3.20 0.75; Ti -1.85 -2.41 -1.44; O 2.74 -0.49 1.88; Ti 0.32 2.63 -2.29"}}}, "+3": {"mean_from_its_crystal_eV": {"r²SCAN": 3.62, "r²SCAN+rVV10": 3.66, "PBEsol": 4.0}, "mean_from_the_free_atom_eV": {"r²SCAN": -4.46, "r²SCAN+rVV10": -4.9, "PBEsol": -5.46, "HSE06": -4.14, "DD-PBE0": -4.27}, "r²SCAN_lowest_sites": {"cell 1": {"from_its_crystal_eV": 3.45, "charge_correction_in_that_eV": 2.12, "film's_bonds_changed": {"broken": {"Si–O": 1, "Ti–O": 2}, "made": {"Ti–O": 3}}, "neighbours_Å": "O 1.91, O 1.95, O 2.02, O 2.03, O 2.10, O 2.10", "guest's_Bader_charge_e": 1.86, "cell's_moment_μB": 1.0, "guest's_Hirshfeld_moment_μB": 0.75, "highest_filled_level": {"over_the_film's_valence_edge_eV": -0.33, "share_on_the_guest": 0.46}, "lowest_empty_level": {"over_the_film's_valence_edge_eV": 0.73, "share_on_the_guest": 0.54}, "atoms_within_3.6_Å_of_the_guest_xyz": "O -1.89 -0.25 0.07; O 0.10 -0.71 1.82; O -0.08 0.58 -1.94; O 0.11 -1.94 -0.56; O 2.10 0.06 0.02; O -0.17 1.96 0.75; Ti 1.83 -1.84 0.26; Ti -0.20 2.42 -1.15; Ti -0.20 0.21 3.31; Ti -3.16 0.13 1.22; Si 0.66 2.76 1.91; O -1.98 2.52 -1.23; Ti -1.08 -2.95 -1.61; Si 3.33 0.77 -0.89"}, "cell 2": {"from_its_crystal_eV": 3.8, "charge_correction_in_that_eV": 1.69, "film's_bonds_changed": {"broken": {"Ti–O": 1}, "made": {"Ti–O": 3}}, "neighbours_Å": "O 1.87, O 2.06, O 2.06, O 2.07, O 2.08", "guest's_Bader_charge_e": 1.66, "cell's_moment_μB": 1.0, "guest's_Hirshfeld_moment_μB": 0.76, "highest_filled_level": {"over_the_film's_valence_edge_eV": 0.45, "share_on_the_guest": 0.7}, "atoms_within_3.6_Å_of_the_guest_xyz": "O 0.18 1.00 -1.57; O 0.37 1.64 1.19; O -0.01 -0.90 1.86; O -1.75 -1.10 0.18; O 0.22 -1.82 -0.99; Si -1.59 -1.41 1.79; Ti 1.37 0.41 2.44; O 2.48 -0.62 -1.69; Si 1.65 -1.99 -1.81; Ti -1.60 -2.33 -1.48; Si 0.10 3.24 0.81; O 2.88 -0.35 1.90; Ti 0.48 2.67 -2.25"}}}}, "doubts": ["The cells are too small for a higher charge, which may be stabler.", "Some of these results are doubtful; see the notes after them."], "notes_on_the_results": {"doubts": ["At charge 0, the cells' sites rank quite differently in PBEsol than in r²SCAN, so the mean there is probably too high, and its levels unsure.", "At charge +1 in cell 1, in r²SCAN, r²SCAN+rVV10, PBEsol and HSE06, an electron lies in the film, away from the guest.", "At charge +1 in cell 1, in DD-PBE0, much of the spin lies in the film, away from the guest."]}, "run_times": ["the guest's starting places, by geometry alone, 2 runs: 9 to 10 s each on 4 vCPUs (AMD EPYC 9755).", "relaxations with a learned potential, and not DFT, 20 runs (109 atoms): 3 to 22 s each on one shared H100.", "relaxations at each charge, in r²SCAN at the searches' cutoff, in our DFT code, 2 runs (109 atoms): 364 to 379 s each on one H100.", "relaxations at each charge, in r²SCAN at the searches' cutoff, in our DFT code, 11 runs (109 atoms): 1,633 to 3,181 s each on 4 vCPUs (AMD EPYC 9755).", "relaxations of the film with the guest taken out, in r²SCAN at the searches' cutoff, in our DFT code, 8 runs (108 atoms): 133 to 865 s each on 4 vCPUs (AMD EPYC 9755).", "single points in r²SCAN, with the search for lower states, in our DFT code, 8 runs (108 atoms): 90 to 666 s each on 8 vCPUs (AMD EPYC 9755).", "single points in r²SCAN, then r²SCAN+rVV10, then PBEsol, with the search for lower states, in our DFT code, 12 runs (108 to 109 atoms): 96 to 528 s each on 8 vCPUs (AMD EPYC, AMD EPYC 9755).", "single points in HSE06, then DD-PBE0, with the search for lower states, in our DFT code, 2 runs (108 atoms): 19 to 23 s each on one H200.", "single points in HSE06, then DD-PBE0, with the search for lower states, in our DFT code, 7 runs (109 atoms): 30 to 59 s each on one H100.", "single points in HSE06, then DD-PBE0, with the search for lower states, in our DFT code, 3 runs (109 atoms): 1,222 to 2,561 s each on 16 vCPUs (AMD EPYC 9755).", "the free atom in r²SCAN, in our DFT code (1 atoms): 30 s on 8 vCPUs (AMD EPYC).", "the free atom in r²SCAN+rVV10, in our DFT code (1 atoms): 38 s on 8 vCPUs (AMD EPYC).", "the free atom in PBEsol, in our DFT code (1 atoms): 22 s on 8 vCPUs (AMD EPYC).", "the free atom in HSE06, in our DFT code (1 atoms): 49 s on 8 vCPUs (AMD EPYC).", "the free atom in DD-PBE0, in our DFT code (1 atoms): 155 s on 8 vCPUs (AMD EPYC 9755).", "the guest's own crystal, relaxed in r²SCAN, in our DFT code (2 atoms): 19 s on 8 vCPUs (AMD EPYC).", "the guest's own crystal, relaxed in r²SCAN+rVV10, in our DFT code (2 atoms): 22 s on 8 vCPUs (AMD EPYC).", "the guest's own crystal, relaxed in PBEsol, in our DFT code (2 atoms): 13 s on 8 vCPUs (AMD EPYC)."]}